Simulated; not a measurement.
{"formula": "Ba5V3O12F", "space_group": "P6_3/m", "property": "point defect", "of": {"defect": "Ba vacancy", "site": ["Ba", "4f", "1/3", "2/3", 0.0006]}, "method": {"name": "r²SCAN supercell at one k-point, searched from several starting structures in PBEsol, corrected for its size, and set against HSE06's band edges", "program": "VASP 6.6.1, with our DFT code for the band edges and the permittivity, and pydefect 0.10.1 for the correction"}, "notes": ["Only the nearest neighbours are listed, so longer bonds may be left out.", "The remaining notes are on the crystal's structure and ground state.", "In our tests on thirteen oxides of pentavalent V, the gap in r²SCAN was from 13% narrower than the measured one to 30% wider, and more often wider."], "caution": "Some of these results are doubtful; see the notes after them.", "values": {"stable_charges": null, "transition_levels": null, "formation_energy_with_fermi_level_at_valence_band_top_eV": null, "formation_energy_with_fermi_level_in_mid_gap_eV": null}, "structure": {"cell": {"a": 10.448, "c": 7.871}, "sites": [["Ba", "4f", "1/3", "2/3", 0.0006], ["Ba", "6h", 0.0151, 0.2552, 0.25], ["V", "6h", 0.4015, 0.3677, 0.25], ["O", "6h", 0.1549, 0.6739, 0.25], ["O", "6h", 0.5339, 0.1249, 0.25], ["O", "12i", 0.0918, 0.3466, 0.5765], ["F", "2a", 0, 0, 0.25]], "relaxed_in": "r²SCAN", "starting_structure": "a calculated one from the Materials Cloud three-dimensional crystals database, as copied in the data set Massive Atomic Diversity"}, "ground_state": {"method": "r²SCAN", "program": "our DFT code", "energy_above_hull_meV_per_atom": 0, "magnetic_order": "none"}, "notes_on_the_results": {"notes": ["Charges from +2 to −2 were calculated, in a supercell of 84 atoms whose images lie 10.4 Å apart. There, at one mean-value k-point, away from Γ, VASP relaxed 39 defect structures with PBEsol, and then, with r²SCAN, the best at each charge that the defect held. A relaxation stops, often at its first step in the second functional, once it is predicted to gain under 4 meV more in the first or 8 meV in the second, and that gain is counted. One that runs out of steps may have up to 50 meV left. The size correction (after Kumagai and Oba) uses a static permittivity of 10.0 to 10.6 by axis. Of two sites it is on the one that is lowest at a charge of −2, by 0.53 eV in PBEsol. Its other charges were started only there, and on another site its levels may differ.", "The band edges are HSE06's, by our DFT code, 5.7 eV apart. Aligned by the mean electrostatic potential, HSE06's valence-band top lies 0.71 eV below r²SCAN's, and its conduction-band bottom 0.56 eV above r²SCAN's, whose gap is 4.41 eV with the supercell's settings. Unless it is said below, a deep level stays put while those edges move, so its depth changes by that edge's shift.", "The defect's levels aren't settled, since at a charge of +2 a run didn't finish or didn't settle.", "The study goes on without counting those runs of the defect, so none of the numbers below is settled. As the Fermi level rises through the gap, the defect's charge goes from +2 to 0, then −1, then −2. (+2/0) isn't settled: at a charge of +1, its electron might trap itself in so polar a crystal, and no distortion that would trap it was calculated. Whatever that state's energy, the charges +2 and 0 cross 0.77 eV above the valence-band top and 4.92 eV below the conduction-band bottom. The charge of 0 may not be stable at all, since the state at a charge of +1 may lie lower. (0/−1) isn't settled: it comes out 1.20 eV above the valence-band top and 4.48 eV below the conduction-band bottom, but would move towards the trapped hole's level by as much as that one is too deep. The crossing (0/−2) doesn't depend on that, and lies 1.42 eV above the valence-band top. (−1/−2) lies 1.64 eV above the valence-band top and 4.05 eV below the conduction-band bottom: its hole traps itself on and around one O (one with 2 Ba and 1 V neighbours). That comes from the closed shell's own orbital, counted from the band edge, which avoids the self-interaction that spreads such a carrier. This level moves with that edge, so HSE06's shift is no part of its depth.", "At a charge of −2, its 9 nearest O (at first 2.73 to 3.08 Å away) move by up to 0.4 Å outwards. At a charge of 0, one O atom nearby moves 1.5 Å towards the site, and then has 1 O at 1.45 Å, while 2 other O atoms move 0.9 to 1.1 Å. At a charge of +2, one O atom nearby moves 3.2 Å, into the empty site, and then has 2 O at 1.44 to 1.48 Å, while one other O atom moves 2.8 Å towards the site. At a charge of −1 the defect has the trapped hole. 50% of its orbital is on one O, with 36% on another O nearby. The first O's bond to V, of 1.70 Å, lengthens by 0.04 Å, and its 2 bonds to Ba, of 2.64 to 2.74 Å, lengthen by 0.14 Å.", "Formation energy, not settled: 1.48 eV with the Fermi level in mid-gap (2.79 eV at the valence-band top and −4.20 eV at the conduction-band bottom), under the conditions of growth that favour the defect most, with a chemical potential, counted from the element at 0 K, of −6.28 eV for Ba, in equilibrium with O₂ gas at 1000 K and 1 bar, solid BaF₂ from the Materials Project and solid Ba₂V₂O₇ from the Materials Project. Under the conditions that favour it least, it costs 5.33 eV more. Where the energy is below zero, the defect would form until it had moved the Fermi level.", "At a charge of −1 the defect can capture an electron from the conduction-band bottom, which frees 4.05 eV. Its luminescence isn't settled, since its levels aren't, so these numbers are only for information. The atoms then move, by 4.3 amu^½ Å in mass-weighted distance, and give 0.81 eV to phonons, so the emission peaks at 3.24 eV. Of that relaxation, 0.27 eV is the correction for the cell's size, mostly for the ions' polarisation beyond it. The motion and its forces are only those within the cell. By the forces that set off that motion, the phonons' mean energy is 60 meV, and so the Huang–Rhys factor is 14. That makes the band 0.52 eV wide at half its height in the cold, and 0.57 eV at 300 K. The two states' parabolas cross 3.2 eV up, which is the classical barrier to capture without light. Any error in HSE06's gap passes into these energies.", "At a charge of +2, +1 and 0 at least one starting structure didn't settle, or rearranged the whole cell, and is left out. At a charge of 0 or above, the vacancy's holes can bond the anions around it in many ways. So further starting structures brought those anions together, or moved one towards the empty site. The most promising new structures, if any, were also relaxed in r²SCAN, and count where it finds them clearly lower. A still lower one isn't ruled out.", "These further numbers aren't settled. A state at a charge of +1 isn't counted, since some of the charge is in a band. If it is counted, then by r²SCAN's own states, at +2, +1, 0, −1 and −2, without the trapped one, the metastable (+2/+1) lies 2.80 eV below the conduction-band bottom. A carrier in a wide orbital is counted from its band edge there, and moves with it from r²SCAN to HSE06. The energy of so spread a hole depends on the cell. At its one k-point, the perfect crystal's highest filled level lies 0.03 eV below the valence-band top."], "on_the_method": {"known_error": "This sort of defect wasn't checked systematically, but donors' levels deeper than 0.1 eV were 0.4 eV from measured ones on average, and anion vacancies' 0.6 eV; formation energies were 0.5 eV off for Schottky and Frenkel pairs, nearly all in halides, and a like calculation of neutral oxygen vacancies was 0.8 eV off."}}, "run_times": {"this_property": ["Our DFT code, r²SCAN single point (42 atoms, 3×3×3 k-mesh): 34 s on 4 vCPUs (Intel Xeon).", "Our DFT code, HSE06 single point with band energies (42 atoms, 12 k-points, bands at 2 k-points): 5.6 min on 16 vCPUs (Intel Xeon).", "Our DFT code, r²SCAN single point with band energies (42 atoms, 36 k-points, bands at 4 k-points): 8 s on 16 vCPUs (AMD EPYC).", "Our DFT code, r²SCAN DFPT Γ-point phonons, permittivity and Born charges with their ground state (42 atoms, 3×3×3 k-mesh, further k-points of its own for the field's response): 3.0 min on 16 vCPUs (AMD EPYC).", "pydefect, finite-size charge corrections, 36 runs: 2 to 4 s each on 4 vCPUs, summing to 89 s.", "Its runs, timed or not, include those on the perfect crystal, and any on an element, but not those behind its hull of competing phases."]}}